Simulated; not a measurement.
{"material": "amorphous B₀.₅Ti₀.₅O₁.₀₇N₀.₄₆ on 4H-SiC", "family": "amorphous insulators on GaN and silicon carbide", "design": {"channel": "4H-SiC", "host": "B", "guest": "Ti", "share": 0.5, "nitrogen": 0.3}, "what": "one periodic stack of amorphous B₀.₅Ti₀.₅O₁.₀₇N₀.₄₆ and 4H-SiC(0001), with two interfaces", "formula": "Ti23B23C120H24N25O55Si120", "method": "Quenched from the melt with the learned potential PET-MAD, and partly relaxed in r²SCAN with the channel's inner planes held. The barriers use this stack's line-up, HSE06 edges for the channel, and dielectric-dependent PBE0 edges for the vibrating glass. The channel is two mirrored halves, whose backs are capped with hydrogen and face each other across a gap.", "check_against_measurements": {"summary": "Barriers for holes were compared with 18 photoemission values from three groups, mostly of simple oxides on GaN. A change of insulator within one group's values was 0.63 eV off, against 1.03 eV for predicting no change, but among the metal oxides alone it was hardly better than predicting no change. Barriers for electrons failed the same check (1.6 eV off, no better than no change), and oxynitrides, the interface's own dipole and the other properties are unchecked.", "properties": {"barrier for holes": {"bar": "missed, with an error in a change of 0.63 eV, where 0.5 was allowed and predicting no change gives 1.03", "least_change_taken_as_resolved": "0.65 eV"}}, "failed": {"barrier for electrons": "an error in a change of 1.63 eV, against a bar of 0.50 and 1.60 for predicting no change"}}, "known_limit": "Against 12 measured cases on GaN and SiC, ten of this method's conduction edges were within about 0.8 eV, as often high as low. MgO's was about 3 eV too low, and that of an oxide of Al and Ti 1.5 eV too high. So a change in the barrier for electrons between insulators was no better than predicting none.", "caveats": ["By our own rule, a cell is partly crystallised if its cations' strongest Bragg peak is over half a perfect crystal's. Glassy ones have 0.15 to 0.4 of it, and some lie between.", "The hybrid's gaps of these glasses can miss those of real films by about 2 eV either way. Silica's is 9.9 eV against a measured 8.9 (Afanas'ev and Stesmans, 2000), and MgO's barriers on GaN are 2.3 eV for holes and 0.1 for electrons, against a measured 1.2 and 2.8 (Supardan and colleagues, 2019)."], "quench_ps": 13.8, "partly_crystallised": false, "strongest_bragg_peak_of_the_cations": 0.177, "barriers_ev": {"electrons": -0.078, "holes": 1.003}, "r2scan_gap_at_one_k_point_ev": 1.702, "largest_force_left_ev_angstrom": 0.093, "structure_from_learned_potential": {"lattice_angstrom": [[9.228, 5.328, 0.0], [-9.228, 5.328, 0.0], [0.0, 0.0, 44.493]], "sites_fractional": [["Si", 0.9941, 0.4945, 0.6129], ["Si", 0.1623, 0.8314, 0.6167], ["Si", 0.996, 0.9967, 0.6178], ["Si", 0.1602, 0.3398, 0.6189], ["Si", 0.3315, 0.6668, 0.6143], ["Si", 0.3304, 0.1644, 0.6168], ["Si", 0.492, 0.4999, 0.6182], ["Si", 0.6633, 0.8374, 0.6154], ["Si", 0.4912, 0.9966, 0.6136], ["Si", 0.6646, 0.3276, 0.615], ["Si", 0.8216, 0.6582, 0.6171], ["Si", 0.8215, 0.1616, 0.6149], ["C", 0.1628, 0.6653, 0.6018], ["C", 0.3256, 0.9978, 0.6008], ["C", 0.163, 0.1687, 0.6051], ["C", 0.328, 0.4973, 0.6019], ["C", 0.4969, 0.8333, 0.6008], ["C", 0.4981, 0.3342, 0.6037], ["C", 0.6597, 0.6664, 0.603], ["C", 0.8327, 0.0002, 0.6019], ["C", 0.6591, 0.1627, 0.5999], ["C", 0.8279, 0.4973, 0.6014], ["C", 0.9926, 0.8283, 0.6037], ["C", 0.9932, 0.3268, 0.6012], ["Si", 0.1663, 0.667, 0.5592], ["Si", 0.3317, 0.9998, 0.559], ["Si", 0.1658, 0.1674, 0.5606], ["Si", 0.3324, 0.4988, 0.5596], ["Si", 0.4998, 0.8333, 0.5588], ["Si", 0.4996, 0.3336, 0.5601], ["Si", 0.6652, 0.6665, 0.5599], ["Si", 0.834, 0.0003, 0.5594], ["Si", 0.6655, 0.1662, 0.5584], ["Si", 0.8321, 0.4997, 0.559], ["Si", 0.9985, 0.8324, 0.5601], ["Si", 0.9993, 0.3315, 0.5591], ["C", 0.1667, 0.5, 0.5453], ["C", 0.3333, 0.8333, 0.5453], ["C", 0.1667, 1.0, 0.5453], ["C", 0.3333, 0.3333, 0.5453], ["C", 0.5, 0.6667, 0.5453], ["C", 0.5, 0.1667, 0.5453], ["C", 0.6667, 0.5, 0.5453], ["C", 0.8333, 0.8333, 0.5453], ["C", 0.6667, 1.0, 0.5453], ["C", 0.8333, 0.3333, 0.5453], ["C", 0.0, 0.6667, 0.5453], ["C", 0.0, 0.1667, 0.5453], ["Si", 0.1667, 0.5, 0.5027], ["Si", 0.3333, 0.8333, 0.5027], ["Si", 0.1667, 1.0, 0.5027], ["Si", 0.3333, 0.3333, 0.5027], ["Si", 0.5, 0.6667, 0.5027], ["Si", 0.5, 0.1667, 0.5027], ["Si", 0.6667, 0.5, 0.5027], ["Si", 0.8333, 0.8333, 0.5027], ["Si", 0.6667, 1.0, 0.5027], ["Si", 0.8333, 0.3333, 0.5027], ["Si", 0.0, 0.6667, 0.5027], ["Si", 0.0, 0.1667, 0.5027], ["C", 0.1667, 0.6667, 0.4886], ["C", 0.3333, 0.0, 0.4886], ["C", 0.1667, 0.1667, 0.4886], ["C", 0.3333, 0.5, 0.4886], ["C", 0.5, 0.8333, 0.4886], ["C", 0.5, 0.3333, 0.4886], ["C", 0.6667, 0.6667, 0.4886], ["C", 0.8333, 0.0, 0.4886], ["C", 0.6667, 0.1667, 0.4886], ["C", 0.8333, 0.5, 0.4886], ["C", 0.0, 0.8333, 0.4886], ["C", 0.0, 0.3333, 0.4886], ["Si", 0.1667, 0.6667, 0.4461], ["Si", 0.3333, 0.0, 0.4461], ["Si", 0.1667, 0.1667, 0.4461], ["Si", 0.3333, 0.5, 0.4461], ["Si", 0.5, 0.8333, 0.4461], ["Si", 0.5, 0.3333, 0.4461], ["Si", 0.6667, 0.6667, 0.4461], ["Si", 0.8333, 0.0, 0.4461], ["Si", 0.6667, 0.1667, 0.4461], ["Si", 0.8333, 0.5, 0.4461], ["Si", 0.0, 0.8333, 0.4461], ["Si", 0.0, 0.3333, 0.4461], ["C", 1.0, 0.5, 0.4321], ["C", 0.1667, 0.8333, 0.4321], ["C", 0.0, 0.0, 0.4321], ["C", 0.1667, 0.3333, 0.4321], ["C", 0.3333, 0.6667, 0.4321], ["C", 0.3333, 0.1667, 0.4321], ["C", 0.5, 0.5, 0.4321], ["C", 0.6667, 0.8333, 0.4321], ["C", 0.5, 1.0, 0.4321], ["C", 0.6667, 0.3333, 0.4321], ["C", 0.8333, 0.6667, 0.4321], ["C", 0.8333, 0.1667, 0.4321], ["Si", 1.0, 0.5, 0.3896], ["Si", 0.1667, 0.8333, 0.3896], ["Si", 0.0, 0.0, 0.3896], ["Si", 0.1667, 0.3333, 0.3896], ["Si", 0.3333, 0.6667, 0.3896], ["Si", 0.3333, 0.1667, 0.3896], ["Si", 0.5, 0.5, 0.3896], ["Si", 0.6667, 0.8333, 0.3896], ["Si", 0.5, 1.0, 0.3896], ["Si", 0.6667, 0.3333, 0.3896], ["Si", 0.8333, 0.6667, 0.3896], ["Si", 0.8333, 0.1667, 0.3896], ["C", 0.1667, 0.6667, 0.3754], ["C", 0.3333, 0.0, 0.3754], ["C", 0.1667, 0.1667, 0.3754], ["C", 0.3333, 0.5, 0.3754], ["C", 0.5, 0.8333, 0.3754], ["C", 0.5, 0.3333, 0.3754], ["C", 0.6667, 0.6667, 0.3754], ["C", 0.8333, 0.0, 0.3754], ["C", 0.6667, 0.1667, 0.3754], ["C", 0.8333, 0.5, 0.3754], ["C", 0.0, 0.8333, 0.3754], ["C", 0.0, 0.3333, 0.3754], ["H", 0.1667, 0.6667, 0.3513], ["H", 0.3333, 0.0, 0.3513], ["H", 0.1667, 0.1667, 0.3513], ["H", 0.3333, 0.5, 0.3513], ["H", 0.5, 0.8333, 0.3513], ["H", 0.5, 0.3333, 0.3513], ["H", 0.6667, 0.6667, 0.3513], ["H", 0.8333, 0.0, 0.3513], ["H", 0.6667, 0.1667, 0.3513], ["H", 0.8333, 0.5, 0.3513], ["H", 0.0, 0.8333, 0.3513], ["H", 0.0, 0.3333, 0.3513], ["Si", 0.0033, 0.4975, 0.0007], ["Si", 0.1687, 0.8333, 0.0015], ["Si", 0.9994, 0.0006, 0.9993], ["Si", 0.1651, 0.3336, 0.9993], ["Si", 0.3348, 0.6774, 0.9991], ["Si", 0.3304, 0.1694, 0.0005], ["Si", 0.5023, 0.5059, 0.9994], ["Si", 0.6691, 0.8356, 0.9999], ["Si", 0.5071, 0.017, 0.9997], ["Si", 0.6702, 0.3374, 0.0019], ["Si", 0.8305, 0.66, 0.0007], ["Si", 0.8372, 0.1688, 0.9992], ["C", 0.1671, 0.667, 0.0148], ["C", 0.3348, 0.0037, 0.0142], ["C", 0.165, 0.168, 0.0144], ["C", 0.3332, 0.5057, 0.012], ["C", 0.5033, 0.8423, 0.0125], ["C", 0.4995, 0.3362, 0.014], ["C", 0.6686, 0.6695, 0.0146], ["C", 0.8339, 0.0015, 0.0139], ["C", 0.673, 0.1724, 0.0147], ["C", 0.8375, 0.5004, 0.0151], ["C", 0.9993, 0.8318, 0.0128], ["C", 0.0009, 0.3321, 0.0148], ["Si", 0.1667, 0.6662, 0.0569], ["Si", 0.3339, 0.0008, 0.0567], ["Si", 0.1661, 0.167, 0.0566], ["Si", 0.333, 0.5011, 0.0558], ["Si", 0.5007, 0.8352, 0.056], ["Si", 0.4995, 0.3339, 0.0565], ["Si", 0.667, 0.6672, 0.0567], ["Si", 0.8335, 0.0005, 0.0563], ["Si", 0.6681, 0.1674, 0.0569], ["Si", 0.8342, 0.5, 0.0571], ["Si", 0.9996, 0.833, 0.0562], ["Si", 0.9999, 0.3326, 0.0567], ["C", 0.1667, 0.5, 0.0706], ["C", 0.3333, 0.8333, 0.0706], ["C", 0.1667, 1.0, 0.0706], ["C", 0.3333, 0.3333, 0.0706], ["C", 0.5, 0.6667, 0.0706], ["C", 0.5, 0.1667, 0.0706], ["C", 0.6667, 0.5, 0.0706], ["C", 0.8333, 0.8333, 0.0706], ["C", 0.6667, 1.0, 0.0706], ["C", 0.8333, 0.3333, 0.0706], ["C", 0.0, 0.6667, 0.0706], ["C", 0.0, 0.1667, 0.0706], ["Si", 0.1667, 0.5, 0.1132], ["Si", 0.3333, 0.8333, 0.1132], ["Si", 0.1667, 1.0, 0.1132], ["Si", 0.3333, 0.3333, 0.1132], ["Si", 0.5, 0.6667, 0.1132], ["Si", 0.5, 0.1667, 0.1132], ["Si", 0.6667, 0.5, 0.1132], ["Si", 0.8333, 0.8333, 0.1132], ["Si", 0.6667, 1.0, 0.1132], ["Si", 0.8333, 0.3333, 0.1132], ["Si", 0.0, 0.6667, 0.1132], ["Si", 0.0, 0.1667, 0.1132], ["C", 0.1667, 0.6667, 0.1274], ["C", 0.3333, 0.0, 0.1274], ["C", 0.1667, 0.1667, 0.1274], ["C", 0.3333, 0.5, 0.1274], ["C", 0.5, 0.8333, 0.1274], ["C", 0.5, 0.3333, 0.1274], ["C", 0.6667, 0.6667, 0.1274], ["C", 0.8333, 0.0, 0.1274], ["C", 0.6667, 0.1667, 0.1274], ["C", 0.8333, 0.5, 0.1274], ["C", 0.0, 0.8333, 0.1274], ["C", 0.0, 0.3333, 0.1274], ["Si", 0.1667, 0.6667, 0.1698], ["Si", 0.3333, 0.0, 0.1698], ["Si", 0.1667, 0.1667, 0.1698], ["Si", 0.3333, 0.5, 0.1698], ["Si", 0.5, 0.8333, 0.1698], ["Si", 0.5, 0.3333, 0.1698], ["Si", 0.6667, 0.6667, 0.1698], ["Si", 0.8333, 0.0, 0.1698], ["Si", 0.6667, 0.1667, 0.1698], ["Si", 0.8333, 0.5, 0.1698], ["Si", 0.0, 0.8333, 0.1698], ["Si", 0.0, 0.3333, 0.1698], ["C", 1.0, 0.5, 0.1838], ["C", 0.1667, 0.8333, 0.1838], ["C", 0.0, 0.0, 0.1838], ["C", 0.1667, 0.3333, 0.1838], ["C", 0.3333, 0.6667, 0.1838], ["C", 0.3333, 0.1667, 0.1838], ["C", 0.5, 0.5, 0.1838], ["C", 0.6667, 0.8333, 0.1838], ["C", 0.5, 1.0, 0.1838], ["C", 0.6667, 0.3333, 0.1838], ["C", 0.8333, 0.6667, 0.1838], ["C", 0.8333, 0.1667, 0.1838], ["Si", 1.0, 0.5, 0.2264], ["Si", 0.1667, 0.8333, 0.2264], ["Si", 0.0, 0.0, 0.2264], ["Si", 0.1667, 0.3333, 0.2264], ["Si", 0.3333, 0.6667, 0.2264], ["Si", 0.3333, 0.1667, 0.2264], ["Si", 0.5, 0.5, 0.2264], ["Si", 0.6667, 0.8333, 0.2264], ["Si", 0.5, 1.0, 0.2264], ["Si", 0.6667, 0.3333, 0.2264], ["Si", 0.8333, 0.6667, 0.2264], ["Si", 0.8333, 0.1667, 0.2264], ["C", 0.1667, 0.6667, 0.2405], ["C", 0.3333, 0.0, 0.2405], ["C", 0.1667, 0.1667, 0.2405], ["C", 0.3333, 0.5, 0.2405], ["C", 0.5, 0.8333, 0.2405], ["C", 0.5, 0.3333, 0.2405], ["C", 0.6667, 0.6667, 0.2405], ["C", 0.8333, 0.0, 0.2405], ["C", 0.6667, 0.1667, 0.2405], ["C", 0.8333, 0.5, 0.2405], ["C", 0.0, 0.8333, 0.2405], ["C", 0.0, 0.3333, 0.2405], ["H", 0.1667, 0.6667, 0.2646], ["H", 0.3333, 0.0, 0.2646], ["H", 0.1667, 0.1667, 0.2646], ["H", 0.3333, 0.5, 0.2646], ["H", 0.5, 0.8333, 0.2646], ["H", 0.5, 0.3333, 0.2646], ["H", 0.6667, 0.6667, 0.2646], ["H", 0.8333, 0.0, 0.2646], ["H", 0.6667, 0.1667, 0.2646], ["H", 0.8333, 0.5, 0.2646], ["H", 0.0, 0.8333, 0.2646], ["H", 0.0, 0.3333, 0.2646], ["Ti", 0.6395, 0.5264, 0.6814], ["N", 0.5244, 0.7645, 0.7851], ["O", 0.5483, 0.2, 0.9181], ["O", 0.5857, 0.0383, 0.7576], ["Ti", 0.6531, 0.2862, 0.7233], ["O", 0.6246, 0.1514, 0.6939], ["O", 0.1087, 0.8821, 0.7666], ["O", 0.8448, 0.1673, 0.9617], ["O", 0.9829, 0.7027, 0.8214], ["O", 0.3112, 0.857, 0.9206], ["Ti", 0.0294, 0.5466, 0.8897], ["B", 0.9363, 0.9557, 0.6835], ["N", 0.3804, 0.9443, 0.8568], ["N", 0.1398, 0.4476, 0.9016], ["Ti", 0.1391, 0.9515, 0.7292], ["N", 0.6355, 0.1898, 0.8655], ["B", 0.4746, 0.278, 0.7838], ["N", 0.155, 0.3806, 0.6581], ["B", 0.0452, 0.4157, 0.6679], ["O", 0.6613, 0.0196, 0.897], ["O", 0.4801, 0.9949, 0.6504], ["O", 0.6515, 0.6622, 0.7067], ["O", 0.9967, 0.1589, 0.9157], ["B", 0.1357, 0.7657, 0.6823], ["O", 0.2488, 0.7458, 0.8192], ["B", 0.1705, 0.8493, 0.9132], ["N", 0.9691, 0.8825, 0.7071], ["O", 0.3086, 0.5633, 0.7638], ["O", 0.2316, 0.6822, 0.8694], ["O", 0.5891, 0.4289, 0.8674], ["B", 0.3974, 0.7091, 0.7664], ["O", 0.1277, 0.1269, 0.7411], ["B", 0.6674, 0.1964, 0.7735], ["O", 0.0285, 0.5887, 0.769], ["Ti", 0.4914, 0.0291, 0.8925], ["Ti", 0.3447, 0.2792, 0.7287], ["O", 0.5261, 0.3613, 0.7096], ["O", 0.8379, 0.0011, 0.6904], ["N", 0.5461, 0.5537, 0.812], ["B", 0.0537, 0.1746, 0.7579], ["N", 0.4711, 0.6387, 0.9109], ["N", 0.4518, 0.2455, 0.816], ["N", 0.8778, 0.4947, 0.8591], ["B", 0.2842, 0.7994, 0.95], ["O", 0.7851, 0.8307, 0.9139], ["O", 0.3451, 0.6721, 0.6507], ["Ti", 0.4592, 0.4054, 0.8381], ["N", 0.5877, 0.2772, 0.7664], ["O", 0.3894, 0.9854, 0.7905], ["N", 0.3555, 0.8061, 0.7526], ["B", 0.3036, 0.768, 0.7214], ["O", 0.6872, 0.5043, 0.9208], ["B", 0.7602, 0.0022, 0.6659], ["O", 0.3378, 0.7195, 0.9624], ["O", 0.7955, 0.6404, 0.7602], ["Ti", 0.7006, 0.3837, 0.8887], ["O", 0.8044, 0.6177, 0.9644], ["Ti", 0.1237, 0.752, 0.7916], ["Ti", 0.716, 0.973, 0.7837], ["B", 0.6321, 0.8344, 0.8415], ["O", 0.7614, 0.8918, 0.7522], ["O", 0.878, 0.3976, 0.912], ["O", 0.983, 0.4694, 0.6489], ["O", 0.2637, 0.2536, 0.9052], ["Ti", 0.8431, 0.985, 0.9371], ["O", 0.3359, 0.1495, 0.6536], ["B", 0.7295, 0.128, 0.8755], ["N", 0.9916, 0.3279, 0.8142], ["O", 0.0142, 0.4806, 0.9642], ["N", 0.8653, 0.1848, 0.8617], ["N", 0.6813, 0.1496, 0.8051], ["B", 0.8886, 0.5645, 0.8299], ["O", 0.3814, 0.3097, 0.768], ["B", 0.538, 0.6569, 0.7983], ["Ti", 0.3484, 0.008, 0.6747], ["Ti", 0.3447, 0.59, 0.8812], ["O", 0.0586, 0.7154, 0.9075], ["O", 0.7862, 0.6234, 0.6532], ["O", 0.5171, 0.528, 0.9636], ["Ti", 0.3295, 0.5378, 0.6778], ["O", 0.6779, 0.8704, 0.652], ["O", 0.3157, 0.6631, 0.7069], ["B", 0.4422, 0.9491, 0.7665], ["N", 0.941, 0.118, 0.7823], ["B", 0.0072, 0.282, 0.7858], ["O", 0.3125, 0.1645, 0.9638], ["O", 0.1704, 0.9742, 0.9131], ["B", 0.2296, 0.4429, 0.7475], ["N", 0.4801, 0.5033, 0.6579], ["O", 0.6766, 0.8366, 0.9628], ["O", 0.004, 0.4184, 0.6974], ["B", 0.7209, 0.4849, 0.9496], ["O", 0.1488, 0.3217, 0.9623], ["N", 0.0986, 0.3271, 0.7594], ["Ti", 0.9409, 0.1204, 0.83], ["O", 0.0943, 0.1426, 0.8502], ["O", 0.3196, 0.1032, 0.7134], ["B", 0.6899, 0.1955, 0.666], ["B", 0.2877, 0.7933, 0.848], ["O", 0.5208, 0.0678, 0.9633], ["O", 0.9937, 0.9844, 0.655], ["B", 0.5764, 0.2021, 0.9485], ["Ti", 0.798, 0.7692, 0.7328], ["O", 0.3111, 0.4258, 0.8587], ["Ti", 0.1357, 0.2701, 0.883], ["N", 0.7789, 0.1393, 0.6536], ["N", 0.6666, 0.3417, 0.9631], ["N", 0.8082, 0.4658, 0.7158], ["Ti", 0.0127, 0.3448, 0.9373], ["N", 0.9955, 0.9981, 0.9608], ["O", 0.0124, 0.6435, 0.689], ["N", 0.1819, 0.8457, 0.6551], ["O", 0.7958, 0.2822, 0.7556], ["N", 0.2351, 0.8431, 0.7074], ["Ti", 0.8333, 0.4929, 0.7643], ["Ti", 0.4932, 0.0976, 0.8254], ["Ti", 0.8257, 0.3053, 0.8322], ["O", 0.2867, 0.4158, 0.7207], ["O", 0.1873, 0.8275, 0.9647], ["O", 0.8043, 0.4614, 0.8084], ["N", 0.7488, 0.9268, 0.8253], ["Ti", 0.6233, 0.6637, 0.9321], ["B", 0.9441, 0.5089, 0.701], ["O", 0.5168, 0.7503, 0.8552], ["Ti", 0.1698, 0.1205, 0.9359], ["O", 0.673, 0.3049, 0.6521]]}, "structure_after_r2scan": {"lattice_angstrom": [[9.228, 5.328, 0.0], [-9.228, 5.328, 0.0], [0.0, 0.0, 44.493]], "sites_fractional": [["Si", 0.9952, 0.4927, 0.6134], ["Si", 0.1647, 0.8314, 0.617], ["Si", 0.998, 0.9958, 0.6178], ["Si", 0.1629, 0.3381, 0.6179], ["Si", 0.3327, 0.6659, 0.6145], ["Si", 0.3321, 0.1638, 0.6166], ["Si", 0.4941, 0.4998, 0.6179], ["Si", 0.6655, 0.8372, 0.6155], ["Si", 0.494, 0.9967, 0.6137], ["Si", 0.6667, 0.3268, 0.6153], ["Si", 0.8238, 0.6576, 0.617], ["Si", 0.8245, 0.1615, 0.615], ["C", 0.1635, 0.6641, 0.6021], ["C", 0.3279, 0.9974, 0.6008], ["C", 0.1646, 0.1672, 0.6046], ["C", 0.3304, 0.4976, 0.6016], ["C", 0.4983, 0.8326, 0.601], ["C", 0.5, 0.3336, 0.6037], ["C", 0.6619, 0.6665, 0.603], ["C", 0.8346, 0.9996, 0.6018], ["C", 0.6614, 0.1624, 0.5999], ["C", 0.8299, 0.4965, 0.6015], ["C", 0.9946, 0.8277, 0.6037], ["C", 0.995, 0.3265, 0.6009], ["Si", 0.1662, 0.6666, 0.5594], ["Si", 0.3321, 0.9995, 0.5591], ["Si", 0.166, 0.167, 0.5605], ["Si", 0.3329, 0.4991, 0.5595], ["Si", 0.4999, 0.8331, 0.5589], ["Si", 0.5, 0.3336, 0.5601], ["Si", 0.6655, 0.6666, 0.56], ["Si", 0.8343, 0.0003, 0.5594], ["Si", 0.6658, 0.1661, 0.5585], ["Si", 0.8325, 0.4995, 0.5592], ["Si", 0.9988, 0.8321, 0.5602], ["Si", 0.9993, 0.3313, 0.5591], ["C", 0.1667, 0.5, 0.5453], ["C", 0.3333, 0.8333, 0.5453], ["C", 0.1667, 1.0, 0.5453], ["C", 0.3333, 0.3333, 0.5453], ["C", 0.5, 0.6667, 0.5453], ["C", 0.5, 0.1667, 0.5453], ["C", 0.6667, 0.5, 0.5453], ["C", 0.8333, 0.8333, 0.5453], ["C", 0.6667, 1.0, 0.5453], ["C", 0.8333, 0.3333, 0.5453], ["C", 0.0, 0.6667, 0.5453], ["C", 0.0, 0.1667, 0.5453], ["Si", 0.1667, 0.5, 0.5027], ["Si", 0.3333, 0.8333, 0.5027], ["Si", 0.1667, 1.0, 0.5027], ["Si", 0.3333, 0.3333, 0.5027], ["Si", 0.5, 0.6667, 0.5027], ["Si", 0.5, 0.1667, 0.5027], ["Si", 0.6667, 0.5, 0.5027], ["Si", 0.8333, 0.8333, 0.5027], ["Si", 0.6667, 1.0, 0.5027], ["Si", 0.8333, 0.3333, 0.5027], ["Si", 0.0, 0.6667, 0.5027], ["Si", 0.0, 0.1667, 0.5027], ["C", 0.1667, 0.6667, 0.4886], ["C", 0.3333, 0.0, 0.4886], ["C", 0.1667, 0.1667, 0.4886], ["C", 0.3333, 0.5, 0.4886], ["C", 0.5, 0.8333, 0.4886], ["C", 0.5, 0.3333, 0.4886], ["C", 0.6667, 0.6667, 0.4886], ["C", 0.8333, 0.0, 0.4886], ["C", 0.6667, 0.1667, 0.4886], ["C", 0.8333, 0.5, 0.4886], ["C", 0.0, 0.8333, 0.4886], ["C", 0.0, 0.3333, 0.4886], ["Si", 0.1667, 0.6667, 0.4461], ["Si", 0.3333, 0.0, 0.4461], ["Si", 0.1667, 0.1667, 0.4461], ["Si", 0.3333, 0.5, 0.4461], ["Si", 0.5, 0.8333, 0.4461], ["Si", 0.5, 0.3333, 0.4461], ["Si", 0.6667, 0.6667, 0.4461], ["Si", 0.8333, 0.0, 0.4461], ["Si", 0.6667, 0.1667, 0.4461], ["Si", 0.8333, 0.5, 0.4461], ["Si", 0.0, 0.8333, 0.4461], ["Si", 0.0, 0.3333, 0.4461], ["C", 1.0, 0.5, 0.4321], ["C", 0.1667, 0.8333, 0.4321], ["C", 0.0, 0.0, 0.4321], ["C", 0.1667, 0.3333, 0.4321], ["C", 0.3333, 0.6667, 0.4321], ["C", 0.3333, 0.1667, 0.4321], ["C", 0.5, 0.5, 0.4321], ["C", 0.6667, 0.8333, 0.4321], ["C", 0.5, 1.0, 0.4321], ["C", 0.6667, 0.3333, 0.4321], ["C", 0.8333, 0.6667, 0.4321], ["C", 0.8333, 0.1667, 0.4321], ["Si", 1.0, 0.5, 0.3896], ["Si", 0.1667, 0.8333, 0.3896], ["Si", 0.0, 0.0, 0.3896], ["Si", 0.1667, 0.3333, 0.3896], ["Si", 0.3333, 0.6667, 0.3896], ["Si", 0.3333, 0.1667, 0.3896], ["Si", 0.5, 0.5, 0.3896], ["Si", 0.6667, 0.8333, 0.3896], ["Si", 0.5, 1.0, 0.3896], ["Si", 0.6667, 0.3333, 0.3896], ["Si", 0.8333, 0.6667, 0.3896], ["Si", 0.8333, 0.1667, 0.3896], ["C", 0.1667, 0.6667, 0.3754], ["C", 0.3333, 0.0, 0.3754], ["C", 0.1667, 0.1667, 0.3754], ["C", 0.3333, 0.5, 0.3754], ["C", 0.5, 0.8333, 0.3754], ["C", 0.5, 0.3333, 0.3754], ["C", 0.6667, 0.6667, 0.3754], ["C", 0.8333, 0.0, 0.3754], ["C", 0.6667, 0.1667, 0.3754], ["C", 0.8333, 0.5, 0.3754], ["C", 0.0, 0.8333, 0.3754], ["C", 0.0, 0.3333, 0.3754], ["H", 0.1667, 0.6667, 0.3513], ["H", 0.3333, 0.0, 0.3513], ["H", 0.1667, 0.1667, 0.3513], ["H", 0.3333, 0.5, 0.3513], ["H", 0.5, 0.8333, 0.3513], ["H", 0.5, 0.3333, 0.3513], ["H", 0.6667, 0.6667, 0.3513], ["H", 0.8333, 0.0, 0.3513], ["H", 0.6667, 0.1667, 0.3513], ["H", 0.8333, 0.5, 0.3513], ["H", 0.0, 0.8333, 0.3513], ["H", 0.0, 0.3333, 0.3513], ["Si", 0.0051, 0.4975, 0.0004], ["Si", 0.1703, 0.8331, 0.0012], ["Si", 0.0015, 0.0002, 0.9992], ["Si", 0.1672, 0.3334, 0.9992], ["Si", 0.3364, 0.6767, 0.999], ["Si", 0.3323, 0.1691, 0.0005], ["Si", 0.5039, 0.5056, 0.9992], ["Si", 0.6707, 0.8355, 0.9998], ["Si", 0.5082, 0.016, 0.9997], ["Si", 0.6709, 0.3367, 0.0019], ["Si", 0.8318, 0.6597, 0.0007], ["Si", 0.8385, 0.1685, 0.999], ["C", 0.1685, 0.6669, 0.0147], ["C", 0.3359, 0.0032, 0.0141], ["C", 0.1669, 0.1679, 0.0144], ["C", 0.3348, 0.5053, 0.0119], ["C", 0.5049, 0.8417, 0.0124], ["C", 0.5009, 0.3361, 0.014], ["C", 0.6699, 0.6694, 0.0145], ["C", 0.8355, 0.0012, 0.0138], ["C", 0.6741, 0.1717, 0.0147], ["C", 0.839, 0.5, 0.015], ["C", 0.0007, 0.8312, 0.0127], ["C", 0.0025, 0.3321, 0.0146], ["Si", 0.1668, 0.666, 0.0568], ["Si", 0.334, 0.0007, 0.0566], ["Si", 0.1662, 0.1669, 0.0565], ["Si", 0.3332, 0.501, 0.0557], ["Si", 0.5009, 0.8352, 0.0559], ["Si", 0.4996, 0.3338, 0.0564], ["Si", 0.6673, 0.6672, 0.0566], ["Si", 0.8338, 0.0004, 0.0563], ["Si", 0.6683, 0.1672, 0.0568], ["Si", 0.8346, 0.4998, 0.057], ["Si", 0.9997, 0.8327, 0.0561], ["Si", 0.0001, 0.3325, 0.0566], ["C", 0.1667, 0.5, 0.0706], ["C", 0.3333, 0.8333, 0.0706], ["C", 0.1667, 1.0, 0.0706], ["C", 0.3333, 0.3333, 0.0706], ["C", 0.5, 0.6667, 0.0706], ["C", 0.5, 0.1667, 0.0706], ["C", 0.6667, 0.5, 0.0706], ["C", 0.8333, 0.8333, 0.0706], ["C", 0.6667, 1.0, 0.0706], ["C", 0.8333, 0.3333, 0.0706], ["C", 0.0, 0.6667, 0.0706], ["C", 0.0, 0.1667, 0.0706], ["Si", 0.1667, 0.5, 0.1132], ["Si", 0.3333, 0.8333, 0.1132], ["Si", 0.1667, 1.0, 0.1132], ["Si", 0.3333, 0.3333, 0.1132], ["Si", 0.5, 0.6667, 0.1132], ["Si", 0.5, 0.1667, 0.1132], ["Si", 0.6667, 0.5, 0.1132], ["Si", 0.8333, 0.8333, 0.1132], ["Si", 0.6667, 1.0, 0.1132], ["Si", 0.8333, 0.3333, 0.1132], ["Si", 0.0, 0.6667, 0.1132], ["Si", 0.0, 0.1667, 0.1132], ["C", 0.1667, 0.6667, 0.1274], ["C", 0.3333, 0.0, 0.1274], ["C", 0.1667, 0.1667, 0.1274], ["C", 0.3333, 0.5, 0.1274], ["C", 0.5, 0.8333, 0.1274], ["C", 0.5, 0.3333, 0.1274], ["C", 0.6667, 0.6667, 0.1274], ["C", 0.8333, 0.0, 0.1274], ["C", 0.6667, 0.1667, 0.1274], ["C", 0.8333, 0.5, 0.1274], ["C", 0.0, 0.8333, 0.1274], ["C", 0.0, 0.3333, 0.1274], ["Si", 0.1667, 0.6667, 0.1698], ["Si", 0.3333, 0.0, 0.1698], ["Si", 0.1667, 0.1667, 0.1698], ["Si", 0.3333, 0.5, 0.1698], ["Si", 0.5, 0.8333, 0.1698], ["Si", 0.5, 0.3333, 0.1698], ["Si", 0.6667, 0.6667, 0.1698], ["Si", 0.8333, 0.0, 0.1698], ["Si", 0.6667, 0.1667, 0.1698], ["Si", 0.8333, 0.5, 0.1698], ["Si", 0.0, 0.8333, 0.1698], ["Si", 0.0, 0.3333, 0.1698], ["C", 1.0, 0.5, 0.1838], ["C", 0.1667, 0.8333, 0.1838], ["C", 0.0, 0.0, 0.1838], ["C", 0.1667, 0.3333, 0.1838], ["C", 0.3333, 0.6667, 0.1838], ["C", 0.3333, 0.1667, 0.1838], ["C", 0.5, 0.5, 0.1838], ["C", 0.6667, 0.8333, 0.1838], ["C", 0.5, 1.0, 0.1838], ["C", 0.6667, 0.3333, 0.1838], ["C", 0.8333, 0.6667, 0.1838], ["C", 0.8333, 0.1667, 0.1838], ["Si", 1.0, 0.5, 0.2264], ["Si", 0.1667, 0.8333, 0.2264], ["Si", 0.0, 0.0, 0.2264], ["Si", 0.1667, 0.3333, 0.2264], ["Si", 0.3333, 0.6667, 0.2264], ["Si", 0.3333, 0.1667, 0.2264], ["Si", 0.5, 0.5, 0.2264], ["Si", 0.6667, 0.8333, 0.2264], ["Si", 0.5, 1.0, 0.2264], ["Si", 0.6667, 0.3333, 0.2264], ["Si", 0.8333, 0.6667, 0.2264], ["Si", 0.8333, 0.1667, 0.2264], ["C", 0.1667, 0.6667, 0.2405], ["C", 0.3333, 0.0, 0.2405], ["C", 0.1667, 0.1667, 0.2405], ["C", 0.3333, 0.5, 0.2405], ["C", 0.5, 0.8333, 0.2405], ["C", 0.5, 0.3333, 0.2405], ["C", 0.6667, 0.6667, 0.2405], ["C", 0.8333, 0.0, 0.2405], ["C", 0.6667, 0.1667, 0.2405], ["C", 0.8333, 0.5, 0.2405], ["C", 0.0, 0.8333, 0.2405], ["C", 0.0, 0.3333, 0.2405], ["H", 0.1667, 0.6667, 0.2646], ["H", 0.3333, 0.0, 0.2646], ["H", 0.1667, 0.1667, 0.2646], ["H", 0.3333, 0.5, 0.2646], ["H", 0.5, 0.8333, 0.2646], ["H", 0.5, 0.3333, 0.2646], ["H", 0.6667, 0.6667, 0.2646], ["H", 0.8333, 0.0, 0.2646], ["H", 0.6667, 0.1667, 0.2646], ["H", 0.8333, 0.5, 0.2646], ["H", 0.0, 0.8333, 0.2646], ["H", 0.0, 0.3333, 0.2646], ["Ti", 0.6401, 0.5234, 0.6803], ["N", 0.537, 0.755, 0.7843], ["O", 0.5586, 0.1985, 0.9179], ["O", 0.6003, 0.0267, 0.7599], ["Ti", 0.6672, 0.2897, 0.7241], ["O", 0.6371, 0.1556, 0.6947], ["O", 0.1319, 0.8833, 0.7666], ["O", 0.8478, 0.1675, 0.9616], ["O", 0.0162, 0.704, 0.8202], ["O", 0.3192, 0.8611, 0.9208], ["Ti", 0.0409, 0.5496, 0.8895], ["B", 0.9435, 0.9547, 0.6836], ["N", 0.3971, 0.943, 0.858], ["N", 0.1448, 0.4442, 0.9015], ["Ti", 0.1522, 0.9505, 0.7293], ["N", 0.6507, 0.1884, 0.8659], ["B", 0.4784, 0.2711, 0.7835], ["N", 0.1605, 0.3768, 0.6566], ["B", 0.0531, 0.4114, 0.6672], ["O", 0.6774, 0.0191, 0.8975], ["O", 0.4878, 0.9993, 0.6505], ["O", 0.661, 0.657, 0.7068], ["O", 0.9991, 0.1574, 0.9156], ["B", 0.1491, 0.7678, 0.6826], ["O", 0.2795, 0.7423, 0.8201], ["B", 0.1774, 0.8527, 0.9133], ["N", 0.9811, 0.8819, 0.7067], ["O", 0.3186, 0.5576, 0.7634], ["O", 0.2437, 0.6808, 0.8704], ["O", 0.5938, 0.4185, 0.8673], ["B", 0.4086, 0.702, 0.7664], ["O", 0.1405, 0.125, 0.741], ["B", 0.6748, 0.1968, 0.7751], ["O", 0.0639, 0.5967, 0.7681], ["Ti", 0.504, 0.0232, 0.8937], ["Ti", 0.3572, 0.2794, 0.7288], ["O", 0.5404, 0.3632, 0.7096], ["O", 0.8436, 0.9974, 0.6905], ["N", 0.5681, 0.5519, 0.8124], ["B", 0.0634, 0.1705, 0.7574], ["N", 0.4813, 0.6323, 0.9105], ["N", 0.455, 0.2407, 0.8158], ["N", 0.8917, 0.4975, 0.8586], ["B", 0.2884, 0.8001, 0.9501], ["O", 0.7928, 0.8291, 0.9145], ["O", 0.3443, 0.6697, 0.651], ["Ti", 0.4687, 0.4032, 0.8382], ["N", 0.5812, 0.2569, 0.7657], ["O", 0.3995, 0.9766, 0.792], ["N", 0.365, 0.8011, 0.7538], ["B", 0.3173, 0.7686, 0.722], ["O", 0.6969, 0.5036, 0.9204], ["B", 0.7659, 0.0015, 0.6662], ["O", 0.3403, 0.7183, 0.9621], ["O", 0.8279, 0.6431, 0.7592], ["Ti", 0.7125, 0.3818, 0.8888], ["O", 0.8064, 0.617, 0.9643], ["Ti", 0.1648, 0.7623, 0.7914], ["Ti", 0.7275, 0.9638, 0.7821], ["B", 0.6413, 0.8328, 0.8413], ["O", 0.7764, 0.8827, 0.7522], ["O", 0.8854, 0.3967, 0.9114], ["O", 0.9818, 0.4606, 0.6493], ["O", 0.2647, 0.2515, 0.9047], ["Ti", 0.8475, 0.9846, 0.937], ["O", 0.3384, 0.1502, 0.6533], ["B", 0.7458, 0.1293, 0.8763], ["N", 0.9997, 0.3204, 0.814], ["O", 0.0182, 0.481, 0.9639], ["N", 0.8825, 0.1876, 0.8623], ["N", 0.6871, 0.1556, 0.8067], ["B", 0.9144, 0.5688, 0.8291], ["O", 0.3922, 0.3145, 0.7681], ["B", 0.5515, 0.6492, 0.7982], ["Ti", 0.3556, 0.0116, 0.6746], ["Ti", 0.3525, 0.5833, 0.8815], ["O", 0.0681, 0.7182, 0.9069], ["O", 0.7901, 0.6222, 0.6531], ["O", 0.5204, 0.5258, 0.9633], ["Ti", 0.3314, 0.5356, 0.6778], ["O", 0.6816, 0.8704, 0.6521], ["O", 0.3343, 0.6658, 0.7077], ["B", 0.4557, 0.9421, 0.7683], ["N", 0.9476, 0.1129, 0.7811], ["B", 0.0145, 0.2759, 0.7853], ["O", 0.3177, 0.1657, 0.9638], ["O", 0.1752, 0.9764, 0.9134], ["B", 0.2384, 0.4376, 0.7473], ["N", 0.4816, 0.5037, 0.6576], ["O", 0.6805, 0.8369, 0.9626], ["O", 0.0305, 0.4252, 0.6973], ["B", 0.7261, 0.4833, 0.9495], ["O", 0.1534, 0.3208, 0.9621], ["N", 0.1077, 0.3224, 0.7591], ["Ti", 0.9486, 0.1162, 0.8297], ["O", 0.1027, 0.1397, 0.8493], ["O", 0.3288, 0.1042, 0.7125], ["B", 0.6981, 0.197, 0.6664], ["B", 0.3081, 0.7912, 0.8489], ["O", 0.524, 0.0664, 0.9632], ["O", 0.9988, 0.9847, 0.6547], ["B", 0.582, 0.2011, 0.9484], ["Ti", 0.8122, 0.761, 0.7321], ["O", 0.319, 0.4231, 0.858], ["Ti", 0.1348, 0.2645, 0.8824], ["N", 0.7846, 0.1389, 0.6539], ["N", 0.6706, 0.3406, 0.9629], ["N", 0.8311, 0.4615, 0.7169], ["Ti", 0.0172, 0.3442, 0.9375], ["N", 0.9998, 1.0, 0.9608], ["O", 0.0273, 0.6438, 0.6891], ["N", 0.1888, 0.8488, 0.6554], ["O", 0.8047, 0.2848, 0.758], ["N", 0.2505, 0.8438, 0.7075], ["Ti", 0.873, 0.5001, 0.764], ["Ti", 0.5046, 0.0996, 0.8268], ["Ti", 0.8358, 0.3037, 0.8326], ["O", 0.2943, 0.4114, 0.7201], ["O", 0.1907, 0.8277, 0.9645], ["O", 0.831, 0.4653, 0.8073], ["N", 0.7571, 0.9254, 0.8247], ["Ti", 0.6319, 0.6616, 0.9325], ["B", 0.9644, 0.5102, 0.7012], ["O", 0.5263, 0.7481, 0.855], ["Ti", 0.1748, 0.1228, 0.9363], ["O", 0.6772, 0.3044, 0.6523]]}, "definitions": "The barrier for holes is the channel's valence edge less the insulator's, and that for electrons is the insulator's conduction edge less the channel's. By our own rule, the glass's valence edge passes over one filled level for every 20 anions, which in oxides usually puts it 0.2 to 0.7 eV under the highest, and with nitrogen can put it further. Its conduction edge passes over up to as many empty levels that are spread over fewer than ten atoms.", "run_times": ["r²SCAN and HSE06 on the channel's crystal (8 atoms): 8 s on 16 vCPUs (Intel Xeon).", "melt, quench and vibrations of the glass with PET-MAD, 6 runs (121 atoms): 1,497 to 3,290 s each on 4 vCPUs (AMD EPYC, Intel Xeon).", "r²SCAN relaxation of the glass in the DFT code, 6 runs (121 atoms): 333 to 640 s each on 16 vCPUs (AMD EPYC, Intel Xeon).", "levels of the glass in the DFT code, once with HSE06 and twice with dielectric-dependent PBE0, 6 runs (121 atoms): 340 to 1,457 s each on 16 vCPUs (AMD EPYC, Intel Xeon).", "melt and quench of the insulator on the channel with PET-MAD, 10 runs (294 atoms): 616 to 1,744 s each on 16 vCPUs (AMD EPYC, Intel Xeon).", "r²SCAN relaxation of the stack in the DFT code, 10 runs (390 atoms): 265 to 1,107 s each on 16 vCPUs (Intel Xeon)."]}